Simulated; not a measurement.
{"formula": "GdPoI", "space_group": "Pmmn", "property": "effective masses", "method": {"name": "r²SCAN+rVV10 without spin–orbit coupling or phonons, as the bare bands' conductivity masses, averaged over each edge's carriers at 300 K", "program": "The DFT code and BoltzTraP2 26.3.1", "known_error": "We have no test on magnets, whose masses depend strongly on the functional."}, "notes": ["The layers lie in the ab plane.", "A carrier's mass is the harmonic mean over directions.", "The distance to the next band is the least at one k-point, among the states within 0.1 eV of the edge.", "The masses are averaged over magnetic domains.", "Spin–orbit coupling on its heavy atoms can change the masses markedly.", "The moments are held in their order, which a real crystal may have lost at 300 K. Another order, even of nearly the same energy, can halve or double a heavy mass.", "Values are capped at 50 mₑ. A heavier mass is only rough, and the interpolation's noise can make it far too light.", "The remaining notes are on the crystal's structure and ground state.", "Nearly all the compounds of Po from which the hull is built are copies of like elements' compounds, so a missing competing phase is likelier than usual.", "Without spin–orbit coupling, the gap in r²SCAN+rVV10 of a compound of Pb, Bi or Po can be far wider than the real one, as it is in PbTe and Bi₂Te₃.", "With spin–orbit coupling a gap in r²SCAN+rVV10 is usually too narrow, so it needn't be nearer the real one than the gap without.", "r²SCAN+rVV10 can choose the wrong magnetic order, or give one to a crystal that really has none."], "caution": "The crystal's structure or ground state is in some doubt; see the notes after the results.", "values": {"electron_mass_mₑ": 1.4, "electron_masses_by_direction_mₑ": {"along b": 0.96, "along a": 1.4, "along c": 2.1}, "electron_mass_within_layers_mₑ": 1.2, "electron_density_of_states_mass_mₑ": 2.1, "effective_density_of_conduction_states_at_300_K_per_cm3": 7.6e+19, "distance_to_the_next_conduction_band_of_its_spin_eV": 0.0, "hole_mass_mₑ": 0.56, "hole_masses_by_direction_mₑ": {"along a": 0.27, "along b": 0.65, "along c": "over 50"}, "hole_mass_within_layers_mₑ": 0.38, "hole_density_of_states_mass_mₑ": 1.3, "effective_density_of_valence_states_at_300_K_per_cm3": 3.8e+19, "distance_to_the_next_valence_band_of_its_spin_eV": 0.21}, "structure": {"origin_choice": 2, "cell": {"a": 4.4, "b": 6.295, "c": 8.687}, "sites": [["Gd", "2a", 0.25, 0.25, 0.1358], ["Po", "2b", 0.25, 0.75, 0.1296], ["I", "2b", 0.25, 0.75, 0.6187]], "relaxed_in": "r²SCAN+rVV10", "starting_structure": "a guess, made by putting other elements into another crystal's structure, with its cell estimated from like compounds, by learned potentials and a fit to DFT's volumes"}, "ground_state": {"method": "r²SCAN+rVV10", "program": "dft", "energy_above_hull_meV_per_atom": 9, "magnetic_order": "antiferromagnetic"}, "notes_on_the_results": {"notes": ["Two bands of one spin meet at the conduction bottom, to within 5 meV.", "Holes: 0.27 mₑ along a, 0.65 along b and 58 along c, with a harmonic mean of 0.56. Within the layers the mass runs from 0.27 mₑ along a to 0.65 along b, with a harmonic mean of 0.38. Their density-of-states mass, with all bands and valleys, is 1.31 mₑ. At the edge's own wavevector, the next band of its spin lies 0.46 eV lower. Among the states within 0.1 eV of the edge, that vertical distance falls to about 0.21 eV.", "The magnetic cell is twice as large as the crystal's primitive cell. That folds the bands, so the next band can be the same one, brought from another wavevector.", "The remaining notes are on the crystal's structure and ground state.", "The crystal's relaxation moved far from the starting structure."]}, "run_times": {"this_property": ["r²SCAN+rVV10 single point with band energies, 6 runs (12 atoms, 72 k-points, spin-polarised): from 1.8 min (bands at 46 k-points) to 18 min (bands at 320 k-points) on 16 vCPUs (Intel Xeon), summing to 47 min.", "BoltzTraP2, band interpolation and Boltzmann transport (12 atoms, 40 bands, 787 irreducible k-points): 40 s on 4 vCPUs (Intel Xeon).", "Together these used 12 vCPU-hours."]}}